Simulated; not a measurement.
{"formula": "LiNb13O33", "space_group": "C2/m", "property": "electronic permittivity and Born charges", "method": {"name": "HSE06 perturbation theory, with the ions held, on the structure from r²SCAN", "program": "dft", "known_error": "In our tests of HSE06 on 19 crystals without moments, the electronic permittivity was typically 2% from the measured one, and at worst 35% too low."}, "notes": ["The indices and the reflectance, at normal incidence, hold well below the gap and above the vibrations, and the polarisability is by Clausius and Mossotti's relation. A single permittivity is a mean over directions, and the single index and the reflectance follow from the mean electronic permittivity. The principal indices are listed lowest first, and the birefringence is their spread.", "Tensors have x along a and y in the plane of a and b, and a Born tensor is that of the atom at its site's listed position, with a row for each direction of the field. An element's sites are numbered in the structure's order.", "The remaining notes are on the crystal's structure and ground state.", "The gap in r²SCAN is typically 20 to 30% too narrow, by our tests."], "caution": "Some of these results are doubtful; see the notes after them.", "structure": {"cell": {"a": 22.475, "b": 3.811, "c": 15.458, "beta": 91.85}, "sites": [["Li", "2a", 0, 0, 0], ["Nb", "2d", 0, 0.5, 0.5], ["Nb", "4i", 0.2081, 0, 0.1255], ["Nb", "4i", 0.2754, 0, 0.363], ["Nb", "4i", 0.3448, 0, 0.5957], ["Nb", "4i", 0.3644, 0, 0.0314], ["Nb", "4i", 0.4137, 0, 0.8248], ["Nb", "4i", 0.4295, 0, 0.2714], ["O", "2c", 0, 0, 0.5], ["O", "4i", 0.0709, 0, 0.7467], ["O", "4i", 0.1093, 0, 0.1622], ["O", "4i", 0.152, 0, 0.9969], ["O", "4i", 0.1795, 0, 0.3998], ["O", "4i", 0.2326, 0, 0.2355], ["O", "4i", 0.2493, 0, 0.6375], ["O", "4i", 0.2779, 0, 0.0692], ["O", "4i", 0.3048, 0, 0.4738], ["O", "4i", 0.3188, 0, 0.8892], ["O", "4i", 0.3465, 0, 0.3055], ["O", "4i", 0.3717, 0, 0.7136], ["O", "4i", 0.4006, 0, 0.1341], ["O", "4i", 0.4179, 0, 0.5486], ["O", "4i", 0.4335, 0, 0.9564], ["O", "4i", 0.4652, 0, 0.3801], ["O", "4i", 0.4885, 0, 0.7907]], "relaxed_in": "r²SCAN", "starting_structure": "a calculated one from the Materials Project"}, "values": {"electronic_permittivity": 4.51, "refractive_index": 2.12, "principal_refractive_indices": [2.059, 2.149, 2.161], "birefringence": 0.102, "reflectance_below_the_gap": 0.129, "electronic_polarisability_Å3_per_formula_unit": 85.1, "electronic_permittivity_tensor": [[4.25, 0, -0.05], [0, 4.67, 0], [-0.05, 0, 4.61]], "born_charges_e": [{"site": "Li", "mean": 1.33, "tensor": [[1.7, 0, 0.37], [0, 1.27, 0], [0.33, 0, 1.01]]}, {"site": "Nb1", "mean": 9.43, "tensor": [[8.86, 0, 0.19], [0, 10.99, 0], [-0.25, 0, 8.43]]}, {"site": "Nb2", "mean": 5.73, "tensor": [[5.15, 0, -0.34], [0, 5.71, 0], [-0.89, 0, 6.34]]}, {"site": "Nb3", "mean": 6.99, "tensor": [[6.62, 0, -0.4], [0, 6.87, 0], [0.48, 0, 7.47]]}, {"site": "Nb4", "mean": 7.38, "tensor": [[6.86, 0, -0.05], [0, 6.98, 0], [0.53, 0, 8.3]]}, {"site": "Nb5", "mean": 6.39, "tensor": [[5.63, 0, 0.09], [0, 6.83, 0], [-1.71, 0, 6.7]]}, {"site": "Nb6", "mean": 6.75, "tensor": [[5.72, 0, -0.67], [0, 6.97, 0], [0.74, 0, 7.55]]}, {"site": "Nb7", "mean": 8.63, "tensor": [[8.37, 0, 0.3], [0, 9.89, 0], [0.07, 0, 7.64]]}, {"site": "O1", "mean": -3.79, "tensor": [[-1.43, 0, 0.01], [0, -8.66, 0], [0.06, 0, -1.29]]}, {"site": "O2", "mean": -3.54, "tensor": [[-1.41, 0, 0.02], [0, -7.86, 0], [0.09, 0, -1.36]]}, {"site": "O3", "mean": -2.92, "tensor": [[-1.85, 0, 0.35], [0, -5.42, 0], [0.39, 0, -1.49]]}, {"site": "O4", "mean": -2.89, "tensor": [[-1.39, 0, -0.37], [0, -5.34, 0], [-0.21, 0, -1.93]]}, {"site": "O5", "mean": -3.03, "tensor": [[-2.39, 0, 0.24], [0, -5.4, 0], [0.11, 0, -1.31]]}, {"site": "O6", "mean": -2.4, "tensor": [[-1.24, 0, -1.02], [0, -0.99, 0], [-1.33, 0, -4.95]]}, {"site": "O7", "mean": -3.01, "tensor": [[-2.44, 0, 0.28], [0, -5.35, 0], [0.13, 0, -1.26]]}, {"site": "O8", "mean": -2.45, "tensor": [[-4.24, 0, 1.54], [0, -1.12, 0], [2.63, 0, -1.98]]}, {"site": "O9", "mean": -2.74, "tensor": [[-1.53, 0, -1.34], [0, -1.17, 0], [-1.75, 0, -5.52]]}, {"site": "O10", "mean": -2.72, "tensor": [[-1.93, 0, -0.07], [0, -4.43, 0], [0.03, 0, -1.8]]}, {"site": "O11", "mean": -2.89, "tensor": [[-5.8, 0, 1.96], [0, -1.06, 0], [1.68, 0, -1.8]]}, {"site": "O12", "mean": -2.97, "tensor": [[-1.45, 0, -1.38], [0, -1.28, 0], [-2.12, 0, -6.17]]}, {"site": "O13", "mean": -2.51, "tensor": [[-1.73, 0, -1.79], [0, -0.93, 0], [-1.4, 0, -4.86]]}, {"site": "O14", "mean": -2.94, "tensor": [[-5.79, 0, 2.02], [0, -1.02, 0], [1.97, 0, -2.02]]}, {"site": "O15", "mean": -2.68, "tensor": [[-2.2, 0, 0.83], [0, -1.51, 0], [1.11, 0, -4.33]]}, {"site": "O16", "mean": -3.03, "tensor": [[-2.22, 0, -2.18], [0, -1.21, 0], [-1.93, 0, -5.66]]}, {"site": "O17", "mean": -2.64, "tensor": [[-5.29, 0, 1.7], [0, -0.98, 0], [1.32, 0, -1.64]]}]}, "ground_state": {"method": "r²SCAN", "program": "dft", "energy_above_hull_meV_per_atom": 22, "magnetic_order": "none"}, "notes_on_the_results": {"notes": ["The structure's stability wasn't tested in HSE06. In r²SCAN a vibration at Γ is imaginary, at 244i cm⁻¹."]}, "run_times": {"this_property": ["HSE06 single point (47 atoms, 10 k-points): 87 s on 16 vCPUs (Intel Xeon).", "HSE06 DFPT permittivity and Born charges with their ground state (47 atoms, 10 k-points, further k-points of its own for the field's response): 6.2 min on 32 vCPUs (Intel Xeon).", "Together these used 3.7 vCPU-hours."]}}